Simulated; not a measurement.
{"material": "Ru₂Si on CdSe(10-10)", "family": "semiconductors under one contact", "design": {"semiconductor": "CdSe", "face": "(10-10)", "contact": "Ru2Si"}, "name": "Ru₂Si on CdSe(10-10)", "semiconductor": "CdSe", "semiconductor_face": "(10-10)", "contact": "Ru2Si", "contact_structure": "Co₂Si type", "contact_space_group": "Pnma", "spin": "none, so any magnetic order is left out", "terminating_element": null, "segregated_element": null, "method": "Periodic cells of alternating semiconductor and contact, each with two interfaces and its own orientation of the contact, which takes the strain. The learned potential PET-MAD chose each cell's endings and arrangement. Our DFT code then relaxed all but the semiconductor's middle in r²SCAN (PAW, 480 eV). A barrier joins r²SCAN's Fermi level to the bulk's HSE06 band edges through the electrostatic potential in that middle, with spin–orbit coupling in the valence edge. It and the interface energy are means of the cell's two interfaces. The interface energy is against the bulk semiconductor and the strained contact, whose strain energy is the learned potential's, at the chemical potentials given, which are in the middle of any range that is left free, and against the pure element for any added atoms. That with no reservoir has each cell at the potentials that favour it least, of those that the two crystals allow. A relaxation has settled once its forces are under 0.12 eV/Å and the next step promises under 0.03 eV, or once they are under 0.35 eV/Å and two steps have gained under 0.03 eV.", "check_against_measurements": {"summary": "The calculated electron barriers were compared with 84 published values, for cleanly laid metals and a few silicides on 16 semiconductors, and their difference between two semiconductors under one contact was 0.42 eV off (root mean square), or 0.38 eV without two partly finished cases. Diamond, SiC, GaN and ZnO were then set aside, as their barriers had been 0.6 to 1.2 eV off in separate checks of changing the contact, and on the other eleven it was 0.30 eV off, against 0.58 eV for predicting none, with barriers that were 0.16 eV too low on average, and nearly 0.4 eV on ZnS, ZnTe and CdTe. The difference between two contacts on one III–V crystal was worse than predicting none, and so was that between two nitrides or other such compounds on Si or Ge. On Ge, counting a later comparison, six of the seven contacts that were calculated under 0.35 eV measure 0.49 to 0.60. The ordered alloys, InAs, GaSb, AlSb, AlP, BP, BAs, BeTe, CdSe, the polar faces of CdS, compound contacts on any of these but Si and Ge, hole barriers, interface energies and the effect of changing the face are unchecked.", "properties": {"electron barrier": {"bar": "missed, with an error in a change of 0.42 eV, against a bar of 0.40 and 1.50 for predicting no change, once two partly finished cases are counted", "least_change_taken_as_resolved": "0.45 eV"}}, "failed": {"a barrier's change between two contacts on one III–V crystal": "an error in a change of 0.22 eV, against a bar of 0.40 and 0.17 for predicting no change", "a barrier's change between two nitrides or other such compounds on Si or Ge": "an error in a change of 0.36 eV, against a bar of 0.40 and 0.26 for predicting no change"}}, "notes": ["with one cell, the barrier is that of the arrangement found, and another search could give a different one", "every interface is clean and at 0 K; the search lets the outer 3 to 4 Å of each crystal mix, which for a reactive metal can take up most or all of the contact, as that may be only 11 Å thick", "the search is short and can miss the lowest arrangement, and the barriers have no image lowering or band bending", "the k-mesh is shifted to leave out the zone's centre, so states at a band's very edge aren't sampled; a negative barrier means that the Fermi level lies in the band, and its size is rough", "VASP supplied the band edges' small steps from the k-mesh to the true extrema, and the spin–orbit shift"], "caution": "Some of these results are doubtful; see the notes after them.", "electron_barrier_eV": 0.13, "hole_barrier_eV": 1.28, "hse06_band_gap_eV": 1.41, "interface_energy_J_per_m2": 1.36, "interface_energy_with_no_reservoir_J_per_m2": 1.66, "values_are": "means over the cells", "cells_without_a_result": 0, "barrier_standard_error_eV": 0.14, "barrier_standard_error_is": "from the 0.14 eV by which such a contact's cells usually scatter", "chemical_potentials_against_the_elements_eV": {"Cd": -0.76, "Se": -0.76, "Ru": -0.3, "Si": -0.6}, "cells": [{"contact_face": "(100)", "contact_strains_percent": [5.2, -1.1], "area_angstrom2": 61.6, "formula": "Cd28Ru35Se29Si20", "electron_barrier_eV": 0.13, "hole_barrier_eV": 1.28, "interface_energy_J_per_m2": 1.36, "rough_electron_barriers_at_the_semiconductors_upper_and_lower_faces_from_the_field_in_its_middle_eV": [0.19, 0.08], "k_mesh": [4, 4, 1], "largest_force_eV_per_angstrom": 0.106, "relaxation_settled": true, "thickest_mixed_layer_angstrom": 0.0, "contact_atoms": 55, "contact_atoms_over_3.6_angstrom_from_the_semiconductors": 35, "structure_from_the_learned_potential": {"lattice_angstrom": [[4.346, 7.089, 0.0], [-4.346, 7.089, 0.0], [-1.839, -2.821, 38.47]], "species": ["Si", "Si", "Si", "Ru", "Ru", "Si", "Ru", "Ru", "Ru", "Ru", "Si", "Ru", "Si", "Ru", "Si", "Si", "Ru", "Ru", "Se", "Cd", "Cd", "Se", "Se", "Se", "Cd", "Se", "Cd", "Cd", "Se", "Cd", "Se", "Cd", "Se", "Cd", "Se", "Cd", "Se", "Cd", "Se", "Cd", "Se", "Cd", "Se", "Cd", "Se", "Cd", "Se", "Cd", "Se", "Cd", "Se", "Cd", "Se", "Cd", "Se", "Cd", "Se", "Cd", "Se", "Cd", "Se", "Cd", "Se", "Se", "Se", "Cd", "Cd", "Cd", "Cd", "Se", "Se", "Se", "Se", "Cd", "Cd", "Ru", "Si", "Si", "Ru", "Ru", "Si", "Si", "Ru", "Ru", "Ru", "Ru", "Ru", "Ru", "Si", "Si", "Si", "Si", "Ru", "Ru", "Ru", "Ru", "Ru", "Ru", "Ru", "Ru", "Si", "Si", "Si", "Si", "Ru", "Ru", "Ru", "Ru", "Ru", "Ru", "Ru", "Ru"], "cartesian_positions_angstrom": [[-2.613, 8.05, -16.966], [-0.466, 11.57, -16.889], [-0.382, 4.434, -16.529], [-2.587, 5.63, -16.436], [-0.385, 9.177, -16.454], [1.833, 7.928, -16.41], [1.582, 3.308, -15.622], [3.879, 6.833, -15.528], [2.089, 10.183, -15.364], [-0.112, 6.584, -15.325], [1.972, 5.593, -14.629], [-2.342, 7.809, -14.573], [-0.329, 1.958, -14.578], [-0.251, 11.234, -14.395], [0.218, 8.895, -14.231], [-2.329, 5.362, -14.128], [-0.172, 4.267, -13.743], [2.094, 7.761, -13.591], [-2.134, 9.974, -13.35], [-4.022, 7.415, -12.235], [-0.377, 7.008, -12.261], [0.123, 11.821, -11.904], [-0.022, 4.535, -11.328], [2.194, 7.913, -10.999], [2.035, 10.506, -10.655], [-2.08, 8.056, -10.53], [-1.927, 10.733, -10.462], [2.182, 7.115, -8.276], [-2.225, 4.334, -8.141], [-2.179, 6.986, -8.116], [2.189, 4.48, -8.015], [-0.033, 3.522, -6.886], [-0.018, 0.864, -6.942], [-0.002, 10.569, -6.836], [0.019, 7.919, -6.94], [0.0, 14.177, -4.391], [0.0, 11.513, -4.391], [0.0, 7.088, -4.391], [0.0, 4.424, -4.391], [-2.173, 10.633, -3.136], [-2.173, 7.968, -3.136], [2.173, 10.633, -3.136], [2.173, 7.968, -3.136], [-2.173, 7.088, -0.627], [-2.173, 4.424, -0.627], [2.173, 7.088, -0.627], [2.173, 4.424, -0.627], [0.0, 10.633, 0.627], [0.0, 7.968, 0.627], [0.0, 3.544, 0.627], [0.0, 0.879, 0.627], [0.0, 7.088, 3.136], [0.0, 4.424, 3.136], [0.0, 14.177, 3.136], [0.0, 11.513, 3.136], [2.173, 10.633, 4.391], [2.173, 7.968, 4.391], [-2.173, 10.633, 4.391], [-2.173, 7.968, 4.391], [2.177, 6.998, 6.836], [2.19, 4.354, 6.951], [-2.164, 7.086, 6.888], [-2.19, 4.422, 6.924], [0.047, 7.989, 8.058], [-0.038, 0.834, 8.092], [-0.023, 3.502, 8.157], [0.025, 10.652, 8.285], [-0.039, 6.991, 10.489], [0.053, 14.031, 10.553], [-0.082, 4.394, 10.678], [0.075, 11.457, 10.861], [-2.173, 8.396, 11.177], [2.185, 7.84, 11.84], [2.118, 4.117, 12.257], [-2.092, 3.93, 12.457], [-2.02, 8.537, 13.529], [1.558, 6.598, 13.786], [0.284, 2.484, 13.959], [2.377, 8.756, 14.315], [0.04, 4.928, 14.323], [-1.981, 6.337, 14.437], [0.015, 9.8, 14.456], [-4.046, 7.327, 15.143], [2.298, 3.714, 15.153], [-2.548, 4.177, 15.267], [-0.171, 7.598, 15.329], [2.106, 6.353, 16.052], [-0.202, 2.789, 16.233], [-0.138, 12.256, 16.332], [-2.264, 8.69, 16.288], [-0.105, 5.188, 16.705], [2.007, 8.726, 16.742], [-0.158, 9.902, 16.973], [-2.249, 6.356, 17.013], [-0.338, 0.478, 17.72], [1.85, 4.131, 17.747], [-2.035, 3.818, 17.921], [0.234, 7.338, 17.91], [-2.159, 8.63, 18.676], [0.03, 12.146, 18.731], [-0.009, 2.706, 18.842], [2.176, 6.248, 18.86], [0.006, 9.777, 19.373], [-2.144, 6.252, 19.408], [2.222, 8.606, 19.537], [0.01, 5.065, 19.603], [0.222, 0.27, 20.278], [2.387, 3.798, 20.339], [-2.501, 4.051, 20.513], [-0.294, 7.647, 20.492], [-0.112, 2.803, 21.272], [2.052, 6.344, 21.261]]}, "structure_relaxed_in_r2scan": {"lattice_angstrom": [[4.346, 7.089, 0.0], [-4.346, 7.089, 0.0], [-1.897, -2.858, 38.5]], "species": ["Si", "Si", "Si", "Ru", "Ru", "Si", "Ru", "Ru", "Ru", "Ru", "Si", "Ru", "Si", "Ru", "Si", "Si", "Ru", "Ru", "Se", "Cd", "Cd", "Se", "Se", "Se", "Cd", "Se", "Cd", "Cd", "Se", "Cd", "Se", "Cd", "Se", "Cd", "Se", "Cd", "Se", "Cd", "Se", "Cd", "Se", "Cd", "Se", "Cd", "Se", "Cd", "Se", "Cd", "Se", "Cd", "Se", "Cd", "Se", "Cd", "Se", "Cd", "Se", "Cd", "Se", "Cd", "Se", "Cd", "Se", "Se", "Se", "Cd", "Cd", "Cd", "Cd", "Se", "Se", "Se", "Se", "Cd", "Cd", "Ru", "Si", "Si", "Ru", "Ru", "Si", "Si", "Ru", "Ru", "Ru", "Ru", "Ru", "Ru", "Si", "Si", "Si", "Si", "Ru", "Ru", "Ru", "Ru", "Ru", "Ru", "Ru", "Ru", "Si", "Si", "Si", "Si", "Ru", "Ru", "Ru", "Ru", "Ru", "Ru", "Ru", "Ru"], "cartesian_positions_angstrom": [[-2.514, 8.077, -17.012], [-0.355, 11.608, -16.859], [-0.227, 4.452, -16.517], [-2.359, 5.664, -16.579], [-0.316, 9.21, -16.467], [1.926, 7.956, -16.443], [1.675, 3.334, -15.563], [4.024, 6.839, -15.528], [2.116, 10.241, -15.388], [0.026, 6.644, -15.37], [2.094, 5.634, -14.655], [-2.276, 7.796, -14.598], [-0.282, 2.009, -14.648], [-0.23, 11.237, -14.334], [0.328, 8.921, -14.265], [-2.322, 5.381, -14.239], [-0.204, 4.323, -13.791], [2.206, 7.797, -13.628], [-2.074, 9.896, -13.323], [-3.972, 7.429, -12.229], [-0.33, 7.004, -12.341], [0.044, 11.85, -11.819], [-0.054, 4.533, -11.356], [2.225, 7.941, -11.007], [1.988, 10.532, -10.643], [-2.019, 8.044, -10.493], [-1.993, 10.726, -10.445], [2.162, 7.142, -8.32], [-2.236, 4.322, -8.105], [-2.194, 6.966, -8.103], [2.171, 4.506, -7.99], [-0.032, 3.51, -6.886], [-0.034, 0.857, -6.943], [-0.031, 10.557, -6.838], [0.009, 7.914, -6.933], [0.0, 14.177, -4.391], [0.0, 11.513, -4.391], [0.0, 7.088, -4.391], [0.0, 4.424, -4.391], [-2.173, 10.633, -3.136], [-2.173, 7.968, -3.136], [2.173, 10.633, -3.136], [2.173, 7.968, -3.136], [-2.173, 7.088, -0.627], [-2.173, 4.424, -0.627], [2.173, 7.088, -0.627], [2.173, 4.424, -0.627], [0.0, 10.633, 0.627], [0.0, 7.968, 0.627], [0.0, 3.544, 0.627], [0.0, 0.879, 0.627], [0.0, 7.088, 3.136], [0.0, 4.424, 3.136], [0.0, 14.177, 3.136], [0.0, 11.513, 3.136], [2.173, 10.633, 4.391], [2.173, 7.968, 4.391], [-2.173, 10.633, 4.391], [-2.173, 7.968, 4.391], [2.148, 6.982, 6.834], [2.177, 4.344, 6.948], [-2.19, 7.095, 6.899], [-2.205, 4.432, 6.914], [0.033, 7.991, 8.05], [-0.074, 0.849, 8.068], [-0.047, 3.51, 8.163], [0.017, 10.649, 8.284], [-0.054, 7.052, 10.522], [0.059, 14.033, 10.535], [-0.046, 4.444, 10.659], [0.11, 11.459, 10.845], [-2.212, 8.448, 11.114], [2.204, 7.816, 11.88], [2.148, 4.104, 12.269], [-2.025, 3.936, 12.435], [-1.94, 8.534, 13.486], [1.58, 6.548, 13.83], [0.405, 2.448, 14.037], [2.435, 8.777, 14.309], [0.026, 4.897, 14.392], [-1.956, 6.341, 14.428], [0.035, 9.722, 14.386], [-4.044, 7.302, 15.147], [2.412, 3.761, 15.144], [-2.641, 4.198, 15.192], [-0.128, 7.574, 15.327], [2.144, 6.355, 16.08], [0.067, 2.714, 16.332], [-0.107, 12.28, 16.42], [-2.144, 8.68, 16.232], [-0.069, 5.151, 16.789], [2.108, 8.756, 16.758], [-0.092, 9.896, 16.968], [-2.211, 6.364, 16.99], [-0.342, 0.426, 17.744], [1.971, 4.174, 17.765], [-1.95, 3.836, 17.85], [0.28, 7.352, 17.891], [-2.254, 8.676, 18.612], [0.094, 12.111, 18.779], [-0.046, 2.708, 18.881], [2.218, 6.285, 18.897], [-0.053, 9.73, 19.347], [-2.125, 6.317, 19.395], [2.18, 8.657, 19.592], [0.06, 5.064, 19.591], [0.203, 0.262, 20.328], [2.433, 3.811, 20.38], [-2.376, 4.118, 20.465], [-0.335, 7.603, 20.496], [-0.02, 2.782, 21.294], [2.065, 6.342, 21.296]]}}], "notes_on_the_results": {"notes": ["at electron barriers under 0.16 eV the Fermi level is inside r²SCAN's own conduction band, whose electrons may hold the barrier up", "the search could add or remove atoms at the chemical potentials given, as if from a reservoir, and the interface energy includes what that gained; had the two crystals been their only source, with pure elements left over, the same cells would give 1.66 J/m², or less if those elements reacted in turn", "the calculated gap is 0.2 to 0.4 eV narrower than the measured one"]}, "run_times": ["structure search with the learned potential PET-MAD (112 atoms): 556 s on 16 vCPUs (Intel Xeon).", "r²SCAN relaxation in our DFT code (112 atoms): 453 s on 16 vCPUs (AMD EPYC).", "r²SCAN single point in our DFT code (112 atoms): 751 s on 16 vCPUs (AMD EPYC)."]}